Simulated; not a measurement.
{"formula": "HfRhGa5", "space_group": "P4/mmm", "property": "Bader charges", "method": {"name": "r²SCAN, with Bader's analysis of the density", "program": "our DFT code", "known_error": "In our tests on over 100 crystals, our DFT code's and VASP's mean charges of an element differed by 0.01 e in the median, and by about 0.3 e at most, in perchlorates, where our DFT code's match a calculation with all the electrons."}, "notes": ["Sites are numbered by element in the order of the structure's list, and are given only where an element's atoms differ by 0.05 e or more.", "A Bader charge is not an oxidation state: in a salt it's usually smaller, and in an alloy it also counts how the atoms share the space.", "Our own script averages the atoms' charges, and gives any maximum of the density on a bond between two like atoms of a non-metal or metalloid to those atoms.", "Electrons between the atoms, as in an electride, count as an atom's unless the density has a maximum there.", "The values leave out spin–orbit coupling."], "structure": {"cell": {"a": 4.2, "c": 6.614}, "sites": [["Hf", "1a", 0, 0, 0], ["Rh", "1b", 0, 0, 0.5], ["Ga", "1c", 0.5, 0.5, 0], ["Ga", "4i", 0, 0.5, 0.2933]], "relaxed_in": "r²SCAN", "starting_structure": "a calculated one, made by putting other elements into a structure from the Materials Project or the Crystallography Open Database and relaxing it with the learned potential PET-OMat"}, "values": {"mean_charges_e": {"Hf": 1.39, "Rh": -1.04, "Ga": -0.07}, "charges_of_unlike_sites_e": {"Ga1": -0.46, "Ga2": 0.02}, "mean_basin_volumes_Å3": {"Hf": 14.7, "Rh": 18.8, "Ga": 16.6}}, "ground_state": {"method": "r²SCAN", "program": "our DFT code", "energy_above_hull_meV_per_atom": 0, "magnetic_order": "none"}, "run_times": {"this_property": ["Our DFT code, r²SCAN single point with Bader charges (7 atoms, 720 k-points): 22 s on 4 vCPUs (AMD EPYC)."]}}